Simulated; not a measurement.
{"material": "amorphous SiO₂", "nominal_atomic_percent": {"O": 66.67, "Si": 33.33}, "how_its_cells_were_made": "The learned potential PET-MAD-S 1.6 cooled 6 melts of about 99 atoms (starting temperature 4300 to 4500 K) at 95 to 99 K/ps, with its pressure corrected to DFT's, to 45% of their starting temperature, and then to 300 K in a few ps. VASP, in r²SCAN+rVV10 without spin, then relaxed each glass's atoms and volume at 0 K. Springs kept the hot anions from pairing. So fast a quench leaves more disorder than a real glass has, and the composition may really crystallise or unmix.", "cell": "Number 5 of 6. One cell's values scatter about the glass's.", "atoms_in_the_cell": {"O": 66, "Si": 33}, "structure": {"method": "A learned potential's quench, last relaxed in r²SCAN+rVV10 by our DFT code.", "cubic_cell_side_angstrom": 11.286, "positions_angstrom": {"O": [[2.44, 10.12, 11.1], [5.7, 8.06, 8.85], [1.98, 7.01, 1.39], [0.27, 7.18, 10.73], [9.7, 5.49, 9.5], [7.53, 10.68, 4.61], [5.95, 10.65, 8.45], [3.67, 0.13, 4.4], [9.63, 1.09, 0.35], [4.04, 10.21, 1.91], [10.87, 10.77, 2.11], [7.45, 1.99, 4.21], [10.26, 4.74, 7.26], [6.89, 7.94, 5.64], [4.44, 1.57, 8.82], [4.8, 9.15, 6.58], [9.91, 4.09, 0.46], [2.81, 7.65, 10.27], [0.95, 0.45, 4.18], [4.53, 3.69, 7.24], [3.99, 5.12, 3.32], [8.36, 0.38, 2.35], [5.48, 3.29, 1.93], [1.55, 9.29, 2.96], [9.15, 6.63, 6.32], [8.93, 6.19, 1.6], [9.28, 9.16, 5.75], [10.43, 1.88, 2.98], [3.55, 9.68, 8.77], [8.73, 3.97, 5.3], [0.96, 9.17, 9.16], [2.53, 2.69, 10.25], [8.5, 3.83, 2.68], [7.79, 10.43, 11.24], [9.34, 2.29, 7.26], [8.16, 11.23, 7.02], [7.85, 6.52, 8.36], [7.29, 4.42, 0.44], [1.99, 0.42, 1.81], [6.36, 4.36, 4.15], [8.97, 8.73, 1.58], [8.14, 0.68, 9.33], [11.07, 2.75, 5.42], [4.32, 2.64, 4.09], [4.04, 0.91, 0.1], [0.13, 3.45, 9.72], [2.79, 4.99, 5.68], [2.06, 4.07, 8.05], [4.47, 6.95, 5.16], [8.78, 3.04, 9.69], [6.78, 2.48, 7.97], [11.04, 7.41, 2.72], [2.7, 2.3, 6.03], [7.61, 7.86, 10.72], [5.1, 1.31, 6.27], [8.05, 9.15, 8.56], [5.1, 3.25, 10.67], [1.98, 5.19, 10.57], [10.44, 7.49, 8.3], [9.88, 0.42, 5.15], [8.68, 7.44, 3.86], [5.14, 9.2, 4.01], [5.82, 0.33, 2.96], [2.09, 6.89, 3.96], [9.93, 9.14, 10.43], [7.01, 1.75, 0.28]], "Si": [[7.55, 10.64, 8.36], [3.89, 1.55, 5.18], [6.25, 3.2, 0.51], [9.49, 6.17, 7.92], [2.97, 3.78, 6.74], [10.96, 1.42, 4.48], [4.98, 9.35, 8.16], [9.9, 3.51, 6.31], [1.06, 10.83, 2.81], [1.67, 3.9, 9.62], [7.78, 3.57, 4.09], [4.64, 10.59, 3.36], [8.14, 0.71, 11.09], [8.28, 2.21, 8.44], [9.99, 4.07, 10.13], [3.32, 6.0, 4.53], [8.5, 7.75, 5.43], [7.28, 7.78, 9.12], [8.6, 9.0, 0.04], [9.88, 0.75, 1.94], [1.35, 7.66, 2.74], [5.03, 3.87, 3.36], [8.77, 10.67, 5.63], [7.29, 0.55, 3.53], [5.35, 8.29, 5.33], [3.15, 11.08, 0.87], [5.23, 2.26, 7.59], [8.66, 4.66, 1.3], [11.0, 8.22, 9.61], [1.77, 6.71, 11.09], [9.44, 7.45, 2.46], [4.02, 2.1, 10.29], [2.44, 9.16, 9.81]]}}, "density": {"method": "The volume that VASP's r²SCAN+rVV10 gave after the learned potential's quench.", "known_error": "It was 4% from the measured density (root mean square) in 45 oxide glasses and dense films.", "g_per_cm3": 2.29}, "thermal_conductivity": {"method": "Calculated by the harmonic theory of Allen and Feldman, in r²SCAN+rVV10 without spin, by our plane-wave PAW DFT code. That relaxed the cell's atoms again at its volume, to 0.003 eV/Å, and found its force constants by perturbation theory, at 500 eV and Γ. They were interpolated to 4×4×4 wavevectors, with the long-ranged forces of the Born charges. A mode's diffusivity sums its couplings to the others by the heat flux, and we gave that sum's delta function a Gaussian's standard deviation of 1.5 meV, which is four spacings of the lower half of the modes. The modes have Bose–Einstein statistics, and the structure is frozen at every temperature. Anharmonicity, the long free paths of sound waves, any electrons' heat and a film's interfaces are left out.", "known_error": "It usually reads low, and it failed its check on films. For about 55 bulk oxide glasses at room temperature, it gave a median 0.8 of the measured value, and 0.65 to 1.1 for eight in ten. About a quarter of those were measured as diffusivities, which we multiplied by our own heat capacities. For 19 oxide and nitride films the median was 0.8 too, but that range was 0.5 to 1.6, and it predicted the changes between one laboratory's films no better than assuming none. In–Zn and In–Ga–Zn oxides read 0.45 to 0.75, and no oxide of Hf or Zr could be checked. Other temperatures are nearly unchecked, and the cold values can be much lower still, as Si₃N₄'s was at 100 K.", "at_300_k_w_per_m_k": 0.959, "along_x_y_and_z_at_300_k_w_per_m_k": [0.863, 0.921, 1.09], "by_temperature_w_per_m_k": {"100 K": 0.455, "150 K": 0.646, "200 K": 0.783, "250 K": 0.883, "300 K": 0.959, "400 K": 1.06, "500 K": 1.13, "600 K": 1.17}}, "dielectric_response": {"method": "Perturbation theory in r²SCAN+rVV10 by our DFT code, on a shifted 2×2×2 mesh, with the ions' part from the harmonic modes at Γ. One soft mode can dominate that part in a cell.", "known_error": "These weren't themselves checked against measurements. In 356 oxide cells both constants were a median 2% above those of a method in VASP, whose static constant erred by about 25% against measured oxides. That one was 1.6 to 1.8 times too high for five of nine films with much La or Zr, and only 0.4 to 0.6 of the four highest measured constants, those of Nb₂O₅, SrTa₂O₆, LaLuO₃ and a bismuth borate.", "electronic_dielectric_constant": 2.18, "static_dielectric_constant": 4.01, "mean_born_charges_e": {"O": -1.62, "Si": 3.24}}, "run_times": ["r²SCAN+rVV10 relaxation, perturbation theory with a field and Allen–Feldman sums in our DFT code (99 atoms): 458 s on 16 vCPUs (AMD EPYC)."]}